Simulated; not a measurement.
{"formula": "PtN2", "space_group": "Pa-3", "property": "Seebeck coefficient against doping and temperature", "of": {"carriers": "electrons"}, "method": {"name": "Boltzmann equation at a constant relaxation time, on r²SCAN's bands with spin–orbit coupling", "program": "The DFT code and BoltzTraP2 26.3.1"}, "notes": ["BoltzTraP2 interpolated the bands from 445 k-points that symmetry leaves distinct, and misses further points near the edges by about 2 meV.", "Each mass is that of one parabolic band with as many electrons and the same conductivity or Seebeck coefficient.", "While one sign of carrier conducts, the coefficient depends on how the relaxation time changes with energy, and not on its length. The second set of values has scattering in proportion to the density of states, which in doped crystals missed measurements by more, nearly always falling short, and sometimes had the wrong sign.", "Doping only moves the Fermi level in the static crystal's bands, which is crude at 10²¹ per cm³. Phonon drag and polarons are left out, and whether the crystal can be so doped or so heated isn't calculated.", "The remaining notes are on the crystal's structure and ground state.", "The gap in r²SCAN is typically 20 to 30% too narrow, by our tests."], "caution": "Some of these results are doubtful; see the notes after them.", "structure": {"cell": {"a": 4.82}, "sites": [["Pt", "4a", 0, 0, 0], ["N", "8c", 0.4151, 0.4151, 0.4151]], "relaxed_in": "r²SCAN", "starting_structure": "a calculated one from the Open Quantum Materials Database"}, "values": {"net_doping_per_cm3": [1e+18, 1e+19, 1e+20, 1e+21], "seebeck_coefficient_microvolt_per_K": {"300 K": [-620, -424, -245, -145], "600 K": [-797, -599, -405, -232], "900 K": [-861, -664, -466, -274]}, "seebeck_coefficient_with_scattering_by_density_of_states_microvolt_per_K": {"300 K": [-497, -302, -133, -22], "600 K": [-651, -453, -262, -113], "900 K": [-747, -552, -357, -186]}, "conductivity_over_relaxation_time_1e18_per_ohm_m_s": {"300 K": [0.043, 0.43, 4.1, 34], "600 K": [0.034, 0.34, 3.4, 31], "900 K": [0.03, 0.3, 3.0, 29]}, "undoped_seebeck_coefficient_microvolt_per_K": {"900 K": 381}, "undoped_seebeck_coefficient_with_scattering_by_density_of_states_microvolt_per_K": {"900 K": 804}, "undoped_conductivity_over_relaxation_time_1e18_per_ohm_m_s": {"900 K": 0.0013}, "undoped_carriers_of_each_sign_per_cm3": {"900 K": 1.4e+16}, "fermi_level_above_the_conduction_band_bottom_eV": {"300 K": [-0.11, -0.05, 0.02, 0.11], "600 K": [-0.31, -0.19, -0.07, 0.07], "900 K": [-0.54, -0.36, -0.18, 0.01]}, "conductivity_mass_in_electron_masses": {"300 K": [0.65, 0.66, 0.68, 0.82], "600 K": [0.83, 0.83, 0.84, 0.9], "900 K": [0.94, 0.94, 0.95, 0.97]}, "seebeck_mass_in_electron_masses": {"300 K": [2.7, 2.7, 3.0, 5.8], "600 K": [5.2, 5.3, 5.4, 6.3], "900 K": [5.8, 5.8, 5.8, 5.9]}, "highest_power_factor_over_relaxation_time_1e10_W_per_m_K2_s": {"300 K": 72, "600 K": 170, "900 K": 220}, "doping_at_that_power_factor_per_cm3": {"300 K": 1e+21, "600 K": 1e+21, "900 K": 1e+21}, "seebeck_coefficient_at_that_power_factor_microvolt_per_K": {"300 K": -145, "600 K": -232, "900 K": -274}, "gap_of_these_bands_eV": 1.64}, "ground_state": {"method": "r²SCAN", "program": "dft", "energy_above_hull_meV_per_atom": 359, "magnetic_order": "none"}, "notes_on_the_results": {"notes": ["The bands have a gap of 1.64 eV, against a gap of 1.66 eV without spin–orbit coupling.", "Within 0.3 eV of their bottom, the conduction bands have minima at R (one valley, shared by 3 bands) and at R (one valley, 0.25 eV higher). Valleys with a barrier of under 15 meV between them count as one.", "The undoped values hang on the gap, and the coefficient above all on the assumption that electrons and holes have the same relaxation time. At 900 K they hold only for a perfect crystal, since a real one's defects can outnumber so few carriers. At 900 K the coefficient can be tens of μV/K off, since the sums count no state over 18 kT from the Fermi level. At 300 and 600 K the gap is too wide for the sums to give them.", "The highest power factor is sought among the dopings of 10¹⁷ to 10²¹ per cm³ that give the coefficient the carriers' own sign, and leave the Fermi level within 0.5 eV of the gap. At 300, 600 and 900 K it is still rising at one of those limits.", "The remaining notes are on the crystal's structure and ground state.", "Learned potentials relaxed some other structures of this formula and put them higher, and DFT didn't calculate them, so one may still be lower."], "on_the_method": {"known_error": "In our only tests with gaps over 1 eV in r²SCAN, on three oxides and TiCoSb, whose gaps reach 2.2 eV, it fell short of all 14 measured coefficients, typically by a third."}}, "run_times": {"this_property": ["r²SCAN+SOC single point with band energies, 2 runs (12 atoms, 5×5×5 k-mesh): 11 s (bands at 35 k-points) and 14 s (bands at 9 k-points) on 4 vCPUs (Intel Xeon).", "r²SCAN+SOC single point with band energies (12 atoms, 5×5×5 k-mesh, bands at 174 k-points): 20 s on 16 vCPUs (AMD EPYC).", "r²SCAN+SOC single point with band energies (12 atoms, 5×5×5 k-mesh, bands at 267 k-points): 3 s on one H100 GPU.", "BoltzTraP2, band interpolation and Boltzmann transport (12 atoms, 13 bands, 445 irreducible k-points): 22 s on 4 vCPUs (AMD EPYC).", "BoltzTraP2, band interpolation and search for valleys (12 atoms, 13 bands, 445 irreducible k-points): 21 s on 4 vCPUs (AMD EPYC).", "Together these used 9.9 vCPU-minutes and 3 s of an H100."]}}